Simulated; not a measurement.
{"formula": "BaCaTe4", "space_group": "P4/nbm", "property": "point defect", "of": {"defect": "Se on Te's site"}, "method": {"name": "r²SCAN+rVV10 supercell at one k-point, searched from several starting structures in PBEsol, corrected for its size, and set against HSE06's band edges", "program": "VASP 6.6.1, with our DFT code for the band edges and the permittivity, and pydefect 0.10.1 for the correction", "known_error": "This sort of defect wasn't checked systematically, but donors' levels deeper than 0.1 eV were 0.4 eV from measured ones on average, and anion vacancies' 0.6 eV; formation energies were 0.5 eV off for Schottky and Frenkel pairs, nearly all in halides, and a like calculation of neutral oxygen vacancies was 0.8 eV off."}, "notes": ["Charges from +2 to −2 were calculated, in a supercell of 48 atoms whose images lie 13.0 Å apart. There, at one mean-value k-point, away from Γ, VASP relaxed 16 defect structures with PBEsol, and then, with r²SCAN+rVV10, the best at each charge that the defect held. A relaxation stops, often at its first step in the second functional, once it is predicted to gain under 4 meV more in the first or 8 meV in the second, and that gain is counted. One that runs out of steps may have up to 50 meV left. The size correction (after Kumagai and Oba) uses a static permittivity of 10.6 to 14.0 by axis."], "caution": "Some of these results are doubtful; see the notes after them.", "values": {"host_band_gap_eV": 0.85, "stable_charges": [0, -1], "transition_levels": [{"charges": "0/-1", "above_valence_band_eV": 0.72, "below_conduction_band_eV": 0.13}], "formation_energy_with_fermi_level_at_valence_band_top_eV": {"0": 0.56, "-1": 1.28, "-2": 2.18}, "formation_energy_with_fermi_level_in_mid_gap_eV": 0.56, "growth_for_these_energies": {"favours_the_defect": "most", "chemical_potentials_from_elements_at_0_K_eV": {"Se": -0.82, "Te": 0.0}, "in_equilibrium_with": ["the phases into which the crystal would decompose, in its place", "solid CaTe from the Materials Project", "solid CaSe from the Materials Project"]}, "unpaired_electrons": {"0": 0, "-1": 1}}, "structure": {"origin_choice": 2, "cell": {"a": 7.005, "c": 8.461}, "sites": [["Ba", "2a", 0.25, 0.25, 0], ["Ca", "2b", 0.25, 0.25, 0.5], ["Te", "8m", 0.1091, 0.8909, 0.2734]], "relaxed_in": "r²SCAN+rVV10", "starting_structure": "a calculated one from the Alexandria database"}, "ground_state": {"method": "r²SCAN+rVV10", "program": "our DFT code", "energy_above_hull_meV_per_atom": 34, "magnetic_order": "none"}, "notes_on_the_results": {"notes": ["Aligned by the mean electrostatic potential, HSE06's valence-band top lies 0.20 eV below r²SCAN+rVV10's, and its conduction-band bottom 0.20 eV above r²SCAN+rVV10's, whose gap is 0.46 eV with the supercell's settings. These values leave out spin–orbit coupling, which narrows the ground state's gap by 0.05 eV. Unless it is said below, a deep level stays put while those edges move, so its depth changes by that edge's shift.", "At a charge of 0, it has 1 Te at 2.63 Å and 2 Ca at 3.15 Å, where Te had 1 Te at 2.79 Å and 2 Ca at 3.31 Å. At a charge of −1, with one unpaired electron and 80% of the atoms' spin on one Se and one Te, it has 2 Ca at 3.01 Å, 3 Te at 3.07 to 3.64 Å and 2 Ba at 3.35 Å, where Te had 3 Te at 2.79 to 3.82 Å and 2 Ca at 3.31 Å, and lies 0.3 Å off the site.", "These energies put the crystal 34 meV per atom above its competing phases of other formulas, so it is taken as level with them, which narrows the chemical potentials' range or fixes them.", "At a charge of −2, where it isn't stable, the last carriers may be the band's own, which only so small a cell holds near the defect. The level (0/−1) lies inside r²SCAN's own conduction band, and would leave the gap if it moved with that edge to HSE06's. An electron that might trap itself beside it wasn't sought. Only the nearest neighbours are listed, so longer bonds may be left out.", "The remaining notes are on the crystal's structure and ground state.", "In r²SCAN+rVV10, a gap as narrow as this crystal's is often half the real one, or less."]}, "run_times": {"this_property": ["Our DFT code, r²SCAN single point, 2 runs (12 atoms): 8 s (36 k-points) and 15 s (96 k-points) on 4 vCPUs.", "Our DFT code, r²SCAN single point with band energies, 3 runs (12 atoms): from 11 s (54 k-points, bands at 4 k-points) to 2.0 min (64 k-points, bands at 39 k-points) on 4 vCPUs, summing to 2.4 min.", "Our DFT code, HSE06 single point with band energies (12 atoms, 32 k-points, bands at 1 k-point): 91 s on 16 vCPUs (Intel Xeon 6975P-C).", "Our DFT code, r²SCAN DFPT Γ-point phonons, permittivity and Born charges with their ground state (12 atoms, 64 k-points, further k-points of its own for the field's response): 81 s on 16 vCPUs (AMD EPYC).", "pydefect, finite-size charge corrections, 15 runs: 2 to 3 s each on 4 vCPUs (AMD EPYC), summing to 39 s.", "Its runs, timed or not, include those on the perfect crystal, and any on an element, but not those behind its hull of competing phases."]}}